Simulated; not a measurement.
{"formula": "Nd10OSe14", "space_group": "I4_1/acd", "property": "relaxed structure and ground state", "method": {"name": "BEEF-vdW", "program": "VASP 6.6.1", "in_general": "The crystal is relaxed with density functional theory in VASP, a plane-wave PAW code, using BEEF-vdW, a nonlocal van der Waals functional that was trained on molecules, solids and surfaces, with spin. DFT starts from a learned potential's guess (PET-MAD or PET-OMat) where that lies near the starting structure, and from the starting structure too where the guess goes far. A few collinear magnetic orders are tried wherever a moment survives, and the relaxation keeps the starting symmetry unless such an order lowers it. All this is at 0 K, for perfectly ordered crystals, without zero-point energy, spin–orbit coupling or a Hubbard U. VASP gives the energies, forces and stresses, and our own optimiser moves the atoms and the cell, with the stress corrected for the finite cutoff.", "caveats": ["Holding 4f in the core can leave false steps in formation energy against La and Lu, which keep it in the valence. We haven't measured them in BEEF-vdW. A frozen 4f shell overstates the lanthanides' contraction. In our r²SCAN tests against measured cells, insulators' volumes were typically 2% too large with Pr or Nd and 1 to 2% too small with Dy to Tm, against 0.5% too large with Y, La or Lu.", "Our PAW files hold the 4f electrons of Nd in the core, as those of a trivalent ion, so its 4f moments and levels are left out unless a method treats that shell by name."]}, "notes": ["Nd is calculated as trivalent, with its 4f electrons held in the core, so their moment and levels are left out.", "Holding 4f in the core can leave false steps in formation energy against La and Lu, which keep it in the valence. We haven't measured them in BEEF-vdW. A frozen 4f shell overstates the lanthanides' contraction. In our r²SCAN tests against measured cells, insulators' volumes were typically 2% too large with Pr or Nd and 1 to 2% too small with Dy to Tm, against 0.5% too large with Y, La or Lu."], "values": {"volume_Å3_per_atom": 26.27, "density_g_per_cm3": 6.48, "formation_energy_eV_per_atom": -1.995, "band_gap_eV": 1.5, "least_direct_gap_eV": 1.52, "magnetic_order_without_4f_moments": "none"}, "structure": {"origin_choice": 2, "cell": {"a": 15.838, "c": 20.946}, "sites": [["Nd", "16f", 0.1342, 0.3842, 0.125], ["Nd", "32g", 0.0056, 0.121, 0.8098], ["Nd", "32g", 0.1289, 0.0274, 0.0474], ["O", "8a", 0, 0.25, 0.375], ["Se", "16e", 0.3523, 0, 0.25], ["Se", "32g", 0.0236, 0.118, 0.5031], ["Se", "32g", 0.0381, 0.0702, 0.172], ["Se", "32g", 0.1556, 0.0723, 0.9067]], "relaxed_in": "BEEF-vdW", "starting_structure": "a measured one from the Crystallography Open Database", "before_relaxation": {"space_group": "I4_1/acd", "origin_choice": 2, "cell": {"a": 15.598, "c": 20.629}, "sites": [["Nd", "16f", 0.1338, 0.3838, 0.125], ["Nd", "32g", 0.0046, 0.1208, 0.8093], ["Nd", "32g", 0.1296, 0.0269, 0.0474], ["O", "8a", 0, 0.25, 0.375], ["Se", "16e", 0.354, 0, 0.25], ["Se", "32g", 0.0225, 0.1188, 0.5024], ["Se", "32g", 0.0388, 0.0706, 0.1716], ["Se", "32g", 0.157, 0.0711, 0.9073]]}}, "measured": ["The calculation began from the structure of COD 1508489 (Weber et al., Crystals, 2012, doi:10.3390/cryst2031136)."], "notes_on_the_results": {"notes": ["Relaxed Nd₁₀OSe₁₄: space group I4_1/acd, 100 atoms in the primitive cell, 26.27 Å³ per atom, 6.48 g/cm³", "Neighbours: Nd1 has 8 Se at 2.99 to 3.20 Å. Nd2 has 1 O at 2.46 Å and 7 Se at 2.92 to 3.51 Å [1 more Se at 4.08 Å]. Nd3 has 8 Se (7 at 2.96 to 3.10 and 1 at 3.62 Å) and 1 Nd at 3.87 Å. O has 4 Nd at 2.46 Å. Se1 has 6 Nd (2 at 2.98, 2 at 3.20 and 2 at 3.21 Å). Se2 has 5 Nd (4 at 2.92 to 3.10 and 1 at 3.51 Å). Se3 has 5 Nd at 2.99 to 3.13 Å. Se4 has 6 Nd (5 at 3.02 to 3.22 and 1 at 3.62 Å).", "Formation energy: −1.995 eV per atom, from double hcp Nd (space group P6_3/mmc), O₂ molecules and trigonal Se (space group P3_121).", "Magnetism: no moments survive from a start with parallel spins. Nd's 4f moment is left out, since its 4f electrons are held in the core.", "Band gap (BEEF-vdW): 1.50 eV, indirect, from Γ to a point near k = (0, 0, 0.33). At their nearest, the two edges' k-points lie 0.10 Å⁻¹ apart. The least direct gap is 1.52 eV, at Γ. Here k is in the reciprocal axes of the conventional cell."]}, "run_times": {"this_calculation": ["The learned potential PET-OMat, first guess at the structure, which DFT may not use (100 atoms): 11 s on 4 vCPUs (AMD EPYC).", "VASP, BEEF-vdW single point, 2 runs (100 atoms): 37 min (2×2×2 k-mesh) and 40 min (4 k-points, spin-polarised, light settings) on 32 vCPUs (AMD EPYC).", "The learned potential PET-OMat, finite-difference Hessian to precondition DFT's relaxation (100 atoms): 19 s on 4 vCPUs (AMD EPYC).", "VASP, BEEF-vdW relaxation (100 atoms, 4 k-points, 3 steps): 1.8 h on 32 vCPUs (AMD EPYC).", "VASP, BEEF-vdW single point with band energies (100 atoms, 4 k-points, bands at 34 k-points): 2.7 h on 32 vCPUs (AMD EPYC).", "Together these used 186 vCPU-hours."]}}